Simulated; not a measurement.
{"series": "As in place of the X (X is the site's own atom), at the dangling bond that H168 leaves in a stack of Si₃N₄ on the polar faces of Al₀.₂₅Ga₀.₇₅N, and in stacks of the same bonding, by the channel's share of Al", "what_changes": "the channel's share of Al", "about": "These values are gathered from the members' own records, and the series may have further members that aren't given here. A pair of members is compared in the methods that have both. The methods disagree on it if two put it in opposite orders, each by more than any stated margin, and it's otherwise too close to tell if one is within that margin. Signs are counted likewise. A percentage is null where the mean size is within the margin. Agreement between methods doesn't show that they're right.", "quantities": [{"quantity": "the energy that passivation takes up, in eV, with atoms exchanged with their elements and the Fermi level at mid-gap in the material that each member names", "methods_and_checks": [{"for": ["0%: a dangling bond on Si, backed by three N, with GaN"], "about": "Plane-wave PAW DFT, with waves that fade out about a cutoff of 510 eV and end at 561, the one k-point (¼, ¼, ¼) and 0.01 eV of Gaussian smearing. The meta-GGA r²SCAN and the screened hybrid HSE06 each relaxed all the atoms, at a fixed lattice. The learned potential PET-MAD proposed the forms. Each defect is in its lowest held charge, and a group such as OH is whole unless a note says otherwise. A layer's band edges are calculated apart, in the same functional on a k-mesh, and lined up by the potential at its inner atoms. They are the bulk material's, and lack a thin layer's confinement, though a monolayer's are those of the lone sheet. A crystal's have r²SCAN's shift from spin–orbit coupling, which nothing else has, and a glass's lie in the tails of its bands. Against 10 measured activation energies of H₂'s reaction with dangling bonds and of the H's loss, with zero-point terms, HSE06 was 0.35 eV off on average (16% of their size). That missed our marks, but beat predicting no change between like cases. The others' mean misses were: HISS 0.36 eV (17%), r²SCAN 0.39 eV (18%). At the Si and Ge of a channel, its barriers counted from H₂ in the gas were on average 0.33 eV too low (21%), and its energies to free an H atom 0.48 eV too high (18%). Some of the measured barriers count from H₂ dissolved in the oxide, which could move that first error by 0.1 eV (6%) either way. Those are all in Si, SiGe, SiC or SiO₂, and no other material's, passivant's or step's energy was checked. r²SCAN's anharmonic X–H stretches were on average 2.6% from 12 measured ones, some of them on free surfaces. That failed our check, as it did no better between like cases than predicting no change. Against 10 measured levels of dangling bonds at Si and SiC under SiO₂, HSE06 was 0.58 eV off on average (28% of the gap). That failed our check, as it did no better between like cases than predicting no change. On Si its +1/0 levels were on average 0.31 eV too low (28%), and its 0/−1 levels 0.13 eV too high (12%). On SiC those of a C adatom over a second-layer C, which may not be the measured centre, were 2.01 eV too high (62%). On the hollow site, which was tried afterwards, its +1/0 level was 0.43 eV too low (13%), and its 0/−1 level 0.92 eV too high (28%). Against 46 measured levels of main-group defects in bulk crystals, placed in the middle of such stacks' channels, HSE06 gave a value for 43, and was 0.13 eV off on average (7% of the gap). That missed our marks, but beat predicting no change between like cases. Against 24 measured levels of transition metals placed likewise, HSE06 was 0.18 eV off on average (13% of the gap). That passed our check. Against 9 measured levels in insulators, which are less surely assigned, HSE06 gave a value for 7, and was 0.54 eV off on average (8% of the insulator's calculated gap), mostly too low. That missed our marks, but beat predicting no change between like cases. Against 36 measured valence offsets at insulators, HSE06 was 0.73 eV off on average (36% of their size), mostly too low. That missed our marks, but beat predicting no change between like cases. HSE06's isotropic hyperfine couplings were a median of 22% from 9 measured ones. That missed our marks, but beat predicting no change between like cases. For Si₃N₄ on the polar faces of GaN, the HSE06 barrier for holes from amorphous Si₃N₄ into GaN, at its (0001) face, is 0.10 eV (23%) over the median of 4 laboratories' measurements, which span 1.6 eV. For Si₃N₄ on the polar faces of GaN, the HSE06 barrier for holes from GaN into amorphous Si₃N₄, at its (000-1) face, is 0.51 eV (11% of the latter layer's calculated gap) under the median of 2 laboratories' measurements. At the nitride's K centre (a dangling bond on Si with three N behind it), HSE06 had the neutral's spin on that Si, as measured, at 6 of 6 sites, and the measured negative U at 2 of 6 sites (with no value at 1). The mean of its two levels was 1.22 eV too low (27% of the gap). This is no independent check. "}, {"for": ["25%: a dangling bond on Si, backed by three N, with Al₀.₂₅Ga₀.₇₅N"], "about": "Plane-wave PAW DFT, with waves that fade out about a cutoff of 510 eV and end at 561, the one k-point (¼, ¼, ¼) and 0.01 eV of Gaussian smearing. The meta-GGA r²SCAN and the screened hybrid HSE06 each relaxed all the atoms, at a fixed lattice. The learned potential PET-MAD proposed the forms. Each defect is in its lowest held charge, and a group such as OH is whole unless a note says otherwise. A layer's band edges are calculated apart, in the same functional on a k-mesh, and lined up by the potential at its inner atoms. They are the bulk material's, and lack a thin layer's confinement, though a monolayer's are those of the lone sheet. A crystal's have r²SCAN's shift from spin–orbit coupling, which nothing else has, and a glass's lie in the tails of its bands. Against 10 measured activation energies of H₂'s reaction with dangling bonds and of the H's loss, with zero-point terms, HSE06 was 0.35 eV off on average (16% of their size). That missed our marks, but beat predicting no change between like cases. The others' mean misses were: HISS 0.36 eV (17%), r²SCAN 0.39 eV (18%). At the Si and Ge of a channel, its barriers counted from H₂ in the gas were on average 0.33 eV too low (21%), and its energies to free an H atom 0.48 eV too high (18%). Some of the measured barriers count from H₂ dissolved in the oxide, which could move that first error by 0.1 eV (6%) either way. Those are all in Si, SiGe, SiC or SiO₂, and no other material's, passivant's or step's energy was checked. r²SCAN's anharmonic X–H stretches were on average 2.6% from 12 measured ones, some of them on free surfaces. That failed our check, as it did no better between like cases than predicting no change. Against 10 measured levels of dangling bonds at Si and SiC under SiO₂, HSE06 was 0.58 eV off on average (28% of the gap). That failed our check, as it did no better between like cases than predicting no change. On Si its +1/0 levels were on average 0.31 eV too low (28%), and its 0/−1 levels 0.13 eV too high (12%). On SiC those of a C adatom over a second-layer C, which may not be the measured centre, were 2.01 eV too high (62%). On the hollow site, which was tried afterwards, its +1/0 level was 0.43 eV too low (13%), and its 0/−1 level 0.92 eV too high (28%). Against 46 measured levels of main-group defects in bulk crystals, placed in the middle of such stacks' channels, HSE06 gave a value for 43, and was 0.13 eV off on average (7% of the gap). That missed our marks, but beat predicting no change between like cases. Against 24 measured levels of transition metals placed likewise, HSE06 was 0.18 eV off on average (13% of the gap). That passed our check. Against 9 measured levels in insulators, which are less surely assigned, HSE06 gave a value for 7, and was 0.54 eV off on average (8% of the insulator's calculated gap), mostly too low. That missed our marks, but beat predicting no change between like cases. Against 36 measured valence offsets at insulators, HSE06 was 0.73 eV off on average (36% of their size), mostly too low. That missed our marks, but beat predicting no change between like cases. HSE06's isotropic hyperfine couplings were a median of 22% from 9 measured ones. That missed our marks, but beat predicting no change between like cases. For Si₃N₄ on the polar faces of Al₀.₂₅Ga₀.₇₅N, the HSE06 barrier for holes from Al₀.₂₅Ga₀.₇₅N into amorphous Si₃N₄, at its (0001) face, is 0.83 eV (19% of the latter layer's calculated gap) under one laboratory's measurement. For Si₃N₄ on the polar faces of Al₀.₂₅Ga₀.₇₅N, the HSE06 barrier for electrons from Al₀.₂₅Ga₀.₇₅N into amorphous Si₃N₄, at its (0001) face, is 0.70 eV (94%) over one laboratory's measurement. At the nitride's K centre (a dangling bond on Si with three N behind it), HSE06 had the neutral's spin on that Si, as measured, at 6 of 6 sites, and the measured negative U at 2 of 6 sites (with no value at 1). The mean of its two levels was 1.22 eV too low (27% of the gap). This is no independent check. "}], "members": [{"member": "0%: a dangling bond on Si, backed by three N, with GaN", "note": "At mid-gap HSE06 has the charge +1 when bare, and 0 with the passivant. With the passivant: In HSE06's charge +1 every held start rebonded, so that the defect left the site at which it was made, or spread into the glass. A level to a charge that stayed includes that rearrangement, which needn't be undone when the carrier returns.", "HSE06": 2.56, "HISS": 2.57, "r²SCAN": 2.39}, {"member": "25%: a dangling bond on Si, backed by three N, with Al₀.₂₅Ga₀.₇₅N", "note": "At mid-gap HSE06 has the charge +1 when bare, and 0 with the passivant. With the passivant: In HSE06's charge +1 every held start rebonded, so that the defect left the site at which it was made, or spread into the glass. A level to a charge that stayed includes that rearrangement, which needn't be undone when the carrier returns.", "HSE06": 2.47, "HISS": 2.51, "r²SCAN": 2.29}], "agreement": {"margin": 0.05, "all methods": {"on_each_member's_sign": {"agree": 2, "disagree": 0}, "on_each_pair's_order": {"agree": 1, "disagree": 0}}, "HISS against HSE06": {"on_each_member's_sign": {"agree": 2, "disagree": 0}, "on_each_pair's_order": {"agree": 1, "disagree": 0}, "mean_difference": 0.025, "mean_absolute_difference_as_percent_of_the_mean_size": 1.0, "mean_absolute_difference_in_changes_between_members_as_percent_of_their_mean_size": 33.3}, "r²SCAN against HSE06": {"on_each_member's_sign": {"agree": 2, "disagree": 0}, "on_each_pair's_order": {"agree": 1, "disagree": 0}, "mean_difference": -0.175, "mean_absolute_difference_as_percent_of_the_mean_size": 7.0, "mean_absolute_difference_in_changes_between_members_as_percent_of_their_mean_size": 11.1}}}, {"quantity": "the level +1/0 with the passivant, in eV over the valence edge of the material that each member names", "methods_and_checks": [{"for": ["0%: a dangling bond on Si, backed by three N, with GaN"], "about": "Plane-wave PAW DFT, with waves that fade out about a cutoff of 510 eV and end at 561, the one k-point (¼, ¼, ¼) and 0.01 eV of Gaussian smearing. The meta-GGA r²SCAN and the screened hybrid HSE06 each relaxed all the atoms, at a fixed lattice. The learned potential PET-MAD proposed the forms. Each defect is in its lowest held charge, and a group such as OH is whole unless a note says otherwise. A layer's band edges are calculated apart, in the same functional on a k-mesh, and lined up by the potential at its inner atoms. They are the bulk material's, and lack a thin layer's confinement, though a monolayer's are those of the lone sheet. A crystal's have r²SCAN's shift from spin–orbit coupling, which nothing else has, and a glass's lie in the tails of its bands. Against 10 measured activation energies of H₂'s reaction with dangling bonds and of the H's loss, with zero-point terms, HSE06 was 0.35 eV off on average (16% of their size). That missed our marks, but beat predicting no change between like cases. The others' mean misses were: HISS 0.36 eV (17%), r²SCAN 0.39 eV (18%). At the Si and Ge of a channel, its barriers counted from H₂ in the gas were on average 0.33 eV too low (21%), and its energies to free an H atom 0.48 eV too high (18%). Some of the measured barriers count from H₂ dissolved in the oxide, which could move that first error by 0.1 eV (6%) either way. Those are all in Si, SiGe, SiC or SiO₂, and no other material's, passivant's or step's energy was checked. r²SCAN's anharmonic X–H stretches were on average 2.6% from 12 measured ones, some of them on free surfaces. That failed our check, as it did no better between like cases than predicting no change. Against 10 measured levels of dangling bonds at Si and SiC under SiO₂, HSE06 was 0.58 eV off on average (28% of the gap). That failed our check, as it did no better between like cases than predicting no change. On Si its +1/0 levels were on average 0.31 eV too low (28%), and its 0/−1 levels 0.13 eV too high (12%). On SiC those of a C adatom over a second-layer C, which may not be the measured centre, were 2.01 eV too high (62%). On the hollow site, which was tried afterwards, its +1/0 level was 0.43 eV too low (13%), and its 0/−1 level 0.92 eV too high (28%). Against 46 measured levels of main-group defects in bulk crystals, placed in the middle of such stacks' channels, HSE06 gave a value for 43, and was 0.13 eV off on average (7% of the gap). That missed our marks, but beat predicting no change between like cases. Against 24 measured levels of transition metals placed likewise, HSE06 was 0.18 eV off on average (13% of the gap). That passed our check. Against 9 measured levels in insulators, which are less surely assigned, HSE06 gave a value for 7, and was 0.54 eV off on average (8% of the insulator's calculated gap), mostly too low. That missed our marks, but beat predicting no change between like cases. Against 36 measured valence offsets at insulators, HSE06 was 0.73 eV off on average (36% of their size), mostly too low. That missed our marks, but beat predicting no change between like cases. HSE06's isotropic hyperfine couplings were a median of 22% from 9 measured ones. That missed our marks, but beat predicting no change between like cases. For Si₃N₄ on the polar faces of GaN, the HSE06 barrier for holes from amorphous Si₃N₄ into GaN, at its (0001) face, is 0.10 eV (23%) over the median of 4 laboratories' measurements, which span 1.6 eV. For Si₃N₄ on the polar faces of GaN, the HSE06 barrier for holes from GaN into amorphous Si₃N₄, at its (000-1) face, is 0.51 eV (11% of the latter layer's calculated gap) under the median of 2 laboratories' measurements. At the nitride's K centre (a dangling bond on Si with three N behind it), HSE06 had the neutral's spin on that Si, as measured, at 6 of 6 sites, and the measured negative U at 2 of 6 sites (with no value at 1). The mean of its two levels was 1.22 eV too low (27% of the gap). This is no independent check. "}, {"for": ["25%: a dangling bond on Si, backed by three N, with Al₀.₂₅Ga₀.₇₅N"], "about": "Plane-wave PAW DFT, with waves that fade out about a cutoff of 510 eV and end at 561, the one k-point (¼, ¼, ¼) and 0.01 eV of Gaussian smearing. The meta-GGA r²SCAN and the screened hybrid HSE06 each relaxed all the atoms, at a fixed lattice. The learned potential PET-MAD proposed the forms. Each defect is in its lowest held charge, and a group such as OH is whole unless a note says otherwise. A layer's band edges are calculated apart, in the same functional on a k-mesh, and lined up by the potential at its inner atoms. They are the bulk material's, and lack a thin layer's confinement, though a monolayer's are those of the lone sheet. A crystal's have r²SCAN's shift from spin–orbit coupling, which nothing else has, and a glass's lie in the tails of its bands. Against 10 measured activation energies of H₂'s reaction with dangling bonds and of the H's loss, with zero-point terms, HSE06 was 0.35 eV off on average (16% of their size). That missed our marks, but beat predicting no change between like cases. The others' mean misses were: HISS 0.36 eV (17%), r²SCAN 0.39 eV (18%). At the Si and Ge of a channel, its barriers counted from H₂ in the gas were on average 0.33 eV too low (21%), and its energies to free an H atom 0.48 eV too high (18%). Some of the measured barriers count from H₂ dissolved in the oxide, which could move that first error by 0.1 eV (6%) either way. Those are all in Si, SiGe, SiC or SiO₂, and no other material's, passivant's or step's energy was checked. r²SCAN's anharmonic X–H stretches were on average 2.6% from 12 measured ones, some of them on free surfaces. That failed our check, as it did no better between like cases than predicting no change. Against 10 measured levels of dangling bonds at Si and SiC under SiO₂, HSE06 was 0.58 eV off on average (28% of the gap). That failed our check, as it did no better between like cases than predicting no change. On Si its +1/0 levels were on average 0.31 eV too low (28%), and its 0/−1 levels 0.13 eV too high (12%). On SiC those of a C adatom over a second-layer C, which may not be the measured centre, were 2.01 eV too high (62%). On the hollow site, which was tried afterwards, its +1/0 level was 0.43 eV too low (13%), and its 0/−1 level 0.92 eV too high (28%). Against 46 measured levels of main-group defects in bulk crystals, placed in the middle of such stacks' channels, HSE06 gave a value for 43, and was 0.13 eV off on average (7% of the gap). That missed our marks, but beat predicting no change between like cases. Against 24 measured levels of transition metals placed likewise, HSE06 was 0.18 eV off on average (13% of the gap). That passed our check. Against 9 measured levels in insulators, which are less surely assigned, HSE06 gave a value for 7, and was 0.54 eV off on average (8% of the insulator's calculated gap), mostly too low. That missed our marks, but beat predicting no change between like cases. Against 36 measured valence offsets at insulators, HSE06 was 0.73 eV off on average (36% of their size), mostly too low. That missed our marks, but beat predicting no change between like cases. HSE06's isotropic hyperfine couplings were a median of 22% from 9 measured ones. That missed our marks, but beat predicting no change between like cases. For Si₃N₄ on the polar faces of Al₀.₂₅Ga₀.₇₅N, the HSE06 barrier for holes from Al₀.₂₅Ga₀.₇₅N into amorphous Si₃N₄, at its (0001) face, is 0.83 eV (19% of the latter layer's calculated gap) under one laboratory's measurement. For Si₃N₄ on the polar faces of Al₀.₂₅Ga₀.₇₅N, the HSE06 barrier for electrons from Al₀.₂₅Ga₀.₇₅N into amorphous Si₃N₄, at its (0001) face, is 0.70 eV (94%) over one laboratory's measurement. At the nitride's K centre (a dangling bond on Si with three N behind it), HSE06 had the neutral's spin on that Si, as measured, at 6 of 6 sites, and the measured negative U at 2 of 6 sites (with no value at 1). The mean of its two levels was 1.22 eV too low (27% of the gap). This is no independent check. "}], "members": [{"member": "0%: a dangling bond on Si, backed by three N, with GaN", "note": "With the passivant: In HSE06's charge +1 every held start rebonded, so that the defect left the site at which it was made, or spread into the glass. A level to a charge that stayed includes that rearrangement, which needn't be undone when the carrier returns.", "HSE06": 0.28, "HISS": 0.54, "TASK": -0.16, "r²SCAN": -0.13}, {"member": "25%: a dangling bond on Si, backed by three N, with Al₀.₂₅Ga₀.₇₅N", "note": "With the passivant: In HSE06's charge +1 every held start rebonded, so that the defect left the site at which it was made, or spread into the glass. A level to a charge that stayed includes that rearrangement, which needn't be undone when the carrier returns.", "HSE06": 0.56, "HISS": 0.86, "TASK": 0.06, "r²SCAN": 0.13}], "agreement": {"margin": 0.05, "HISS against HSE06": {"on_each_member's_sign": {"agree": 2, "disagree": 0}, "on_each_pair's_order": {"agree": 1, "disagree": 0}, "mean_difference": 0.28, "mean_absolute_difference_as_percent_of_the_mean_size": 66.7, "mean_absolute_difference_in_changes_between_members_as_percent_of_their_mean_size": 14.3}, "TASK against HSE06": {"on_each_member's_sign": {"agree": 1, "disagree": 1}, "on_each_pair's_order": {"agree": 1, "disagree": 0}, "mean_difference": -0.47, "mean_absolute_difference_as_percent_of_the_mean_size": 111.9, "mean_absolute_difference_in_changes_between_members_as_percent_of_their_mean_size": 21.4}, "r²SCAN against HSE06": {"on_each_member's_sign": {"agree": 1, "disagree": 1}, "on_each_pair's_order": {"agree": 1, "disagree": 0}, "mean_difference": -0.42, "mean_absolute_difference_as_percent_of_the_mean_size": 100.0, "mean_absolute_difference_in_changes_between_members_as_percent_of_their_mean_size": 7.1}}}, {"quantity": "the level 0/−1 with the passivant, in eV over the valence edge of the material that each member names", "methods_and_checks": [{"for": ["0%: a dangling bond on Si, backed by three N, with GaN"], "about": "Plane-wave PAW DFT, with waves that fade out about a cutoff of 510 eV and end at 561, the one k-point (¼, ¼, ¼) and 0.01 eV of Gaussian smearing. The meta-GGA r²SCAN and the screened hybrid HSE06 each relaxed all the atoms, at a fixed lattice. The learned potential PET-MAD proposed the forms. Each defect is in its lowest held charge, and a group such as OH is whole unless a note says otherwise. A layer's band edges are calculated apart, in the same functional on a k-mesh, and lined up by the potential at its inner atoms. They are the bulk material's, and lack a thin layer's confinement, though a monolayer's are those of the lone sheet. A crystal's have r²SCAN's shift from spin–orbit coupling, which nothing else has, and a glass's lie in the tails of its bands. Against 10 measured activation energies of H₂'s reaction with dangling bonds and of the H's loss, with zero-point terms, HSE06 was 0.35 eV off on average (16% of their size). That missed our marks, but beat predicting no change between like cases. The others' mean misses were: HISS 0.36 eV (17%), r²SCAN 0.39 eV (18%). At the Si and Ge of a channel, its barriers counted from H₂ in the gas were on average 0.33 eV too low (21%), and its energies to free an H atom 0.48 eV too high (18%). Some of the measured barriers count from H₂ dissolved in the oxide, which could move that first error by 0.1 eV (6%) either way. Those are all in Si, SiGe, SiC or SiO₂, and no other material's, passivant's or step's energy was checked. r²SCAN's anharmonic X–H stretches were on average 2.6% from 12 measured ones, some of them on free surfaces. That failed our check, as it did no better between like cases than predicting no change. Against 10 measured levels of dangling bonds at Si and SiC under SiO₂, HSE06 was 0.58 eV off on average (28% of the gap). That failed our check, as it did no better between like cases than predicting no change. On Si its +1/0 levels were on average 0.31 eV too low (28%), and its 0/−1 levels 0.13 eV too high (12%). On SiC those of a C adatom over a second-layer C, which may not be the measured centre, were 2.01 eV too high (62%). On the hollow site, which was tried afterwards, its +1/0 level was 0.43 eV too low (13%), and its 0/−1 level 0.92 eV too high (28%). Against 46 measured levels of main-group defects in bulk crystals, placed in the middle of such stacks' channels, HSE06 gave a value for 43, and was 0.13 eV off on average (7% of the gap). That missed our marks, but beat predicting no change between like cases. Against 24 measured levels of transition metals placed likewise, HSE06 was 0.18 eV off on average (13% of the gap). That passed our check. Against 9 measured levels in insulators, which are less surely assigned, HSE06 gave a value for 7, and was 0.54 eV off on average (8% of the insulator's calculated gap), mostly too low. That missed our marks, but beat predicting no change between like cases. Against 36 measured valence offsets at insulators, HSE06 was 0.73 eV off on average (36% of their size), mostly too low. That missed our marks, but beat predicting no change between like cases. HSE06's isotropic hyperfine couplings were a median of 22% from 9 measured ones. That missed our marks, but beat predicting no change between like cases. For Si₃N₄ on the polar faces of GaN, the HSE06 barrier for holes from amorphous Si₃N₄ into GaN, at its (0001) face, is 0.10 eV (23%) over the median of 4 laboratories' measurements, which span 1.6 eV. For Si₃N₄ on the polar faces of GaN, the HSE06 barrier for holes from GaN into amorphous Si₃N₄, at its (000-1) face, is 0.51 eV (11% of the latter layer's calculated gap) under the median of 2 laboratories' measurements. At the nitride's K centre (a dangling bond on Si with three N behind it), HSE06 had the neutral's spin on that Si, as measured, at 6 of 6 sites, and the measured negative U at 2 of 6 sites (with no value at 1). The mean of its two levels was 1.22 eV too low (27% of the gap). This is no independent check. "}, {"for": ["25%: a dangling bond on Si, backed by three N, with Al₀.₂₅Ga₀.₇₅N"], "about": "Plane-wave PAW DFT, with waves that fade out about a cutoff of 510 eV and end at 561, the one k-point (¼, ¼, ¼) and 0.01 eV of Gaussian smearing. The meta-GGA r²SCAN and the screened hybrid HSE06 each relaxed all the atoms, at a fixed lattice. The learned potential PET-MAD proposed the forms. Each defect is in its lowest held charge, and a group such as OH is whole unless a note says otherwise. A layer's band edges are calculated apart, in the same functional on a k-mesh, and lined up by the potential at its inner atoms. They are the bulk material's, and lack a thin layer's confinement, though a monolayer's are those of the lone sheet. A crystal's have r²SCAN's shift from spin–orbit coupling, which nothing else has, and a glass's lie in the tails of its bands. Against 10 measured activation energies of H₂'s reaction with dangling bonds and of the H's loss, with zero-point terms, HSE06 was 0.35 eV off on average (16% of their size). That missed our marks, but beat predicting no change between like cases. The others' mean misses were: HISS 0.36 eV (17%), r²SCAN 0.39 eV (18%). At the Si and Ge of a channel, its barriers counted from H₂ in the gas were on average 0.33 eV too low (21%), and its energies to free an H atom 0.48 eV too high (18%). Some of the measured barriers count from H₂ dissolved in the oxide, which could move that first error by 0.1 eV (6%) either way. Those are all in Si, SiGe, SiC or SiO₂, and no other material's, passivant's or step's energy was checked. r²SCAN's anharmonic X–H stretches were on average 2.6% from 12 measured ones, some of them on free surfaces. That failed our check, as it did no better between like cases than predicting no change. Against 10 measured levels of dangling bonds at Si and SiC under SiO₂, HSE06 was 0.58 eV off on average (28% of the gap). That failed our check, as it did no better between like cases than predicting no change. On Si its +1/0 levels were on average 0.31 eV too low (28%), and its 0/−1 levels 0.13 eV too high (12%). On SiC those of a C adatom over a second-layer C, which may not be the measured centre, were 2.01 eV too high (62%). On the hollow site, which was tried afterwards, its +1/0 level was 0.43 eV too low (13%), and its 0/−1 level 0.92 eV too high (28%). Against 46 measured levels of main-group defects in bulk crystals, placed in the middle of such stacks' channels, HSE06 gave a value for 43, and was 0.13 eV off on average (7% of the gap). That missed our marks, but beat predicting no change between like cases. Against 24 measured levels of transition metals placed likewise, HSE06 was 0.18 eV off on average (13% of the gap). That passed our check. Against 9 measured levels in insulators, which are less surely assigned, HSE06 gave a value for 7, and was 0.54 eV off on average (8% of the insulator's calculated gap), mostly too low. That missed our marks, but beat predicting no change between like cases. Against 36 measured valence offsets at insulators, HSE06 was 0.73 eV off on average (36% of their size), mostly too low. That missed our marks, but beat predicting no change between like cases. HSE06's isotropic hyperfine couplings were a median of 22% from 9 measured ones. That missed our marks, but beat predicting no change between like cases. For Si₃N₄ on the polar faces of Al₀.₂₅Ga₀.₇₅N, the HSE06 barrier for holes from Al₀.₂₅Ga₀.₇₅N into amorphous Si₃N₄, at its (0001) face, is 0.83 eV (19% of the latter layer's calculated gap) under one laboratory's measurement. For Si₃N₄ on the polar faces of Al₀.₂₅Ga₀.₇₅N, the HSE06 barrier for electrons from Al₀.₂₅Ga₀.₇₅N into amorphous Si₃N₄, at its (0001) face, is 0.70 eV (94%) over one laboratory's measurement. At the nitride's K centre (a dangling bond on Si with three N behind it), HSE06 had the neutral's spin on that Si, as measured, at 6 of 6 sites, and the measured negative U at 2 of 6 sites (with no value at 1). The mean of its two levels was 1.22 eV too low (27% of the gap). This is no independent check. "}], "members": [{"member": "0%: a dangling bond on Si, backed by three N, with GaN", "note": "In HSE06 these two charges are never the lowest together. With the passivant: In HSE06's charge +1 every held start rebonded, so that the defect left the site at which it was made, or spread into the glass. A level to a charge that stayed includes that rearrangement, which needn't be undone when the carrier returns.", "HSE06": 3.36, "HISS": 3.7, "TASK": 3.11, "r²SCAN": 2.69}, {"member": "25%: a dangling bond on Si, backed by three N, with Al₀.₂₅Ga₀.₇₅N", "note": "With the passivant: In HSE06's charge +1 every held start rebonded, so that the defect left the site at which it was made, or spread into the glass. A level to a charge that stayed includes that rearrangement, which needn't be undone when the carrier returns.", "HSE06": 3.5, "HISS": 3.87, "TASK": 3.26, "r²SCAN": 2.83}], "agreement": {"margin": 0.05, "HISS against HSE06": {"on_each_member's_sign": {"agree": 2, "disagree": 0}, "on_each_pair's_order": {"agree": 1, "disagree": 0}, "mean_difference": 0.355, "mean_absolute_difference_as_percent_of_the_mean_size": 10.3, "mean_absolute_difference_in_changes_between_members_as_percent_of_their_mean_size": 21.4}, "TASK against HSE06": {"on_each_member's_sign": {"agree": 2, "disagree": 0}, "on_each_pair's_order": {"agree": 1, "disagree": 0}, "mean_difference": -0.245, "mean_absolute_difference_as_percent_of_the_mean_size": 7.1, "mean_absolute_difference_in_changes_between_members_as_percent_of_their_mean_size": 7.1}, "r²SCAN against HSE06": {"on_each_member's_sign": {"agree": 2, "disagree": 0}, "on_each_pair's_order": {"agree": 1, "disagree": 0}, "mean_difference": -0.67, "mean_absolute_difference_as_percent_of_the_mean_size": 19.5, "mean_absolute_difference_in_changes_between_members_as_percent_of_their_mean_size": 0.0}}}, {"quantity": "the level −1/−2 with the passivant, in eV over the valence edge of the material that each member names", "methods_and_checks": [{"for": ["0%: a dangling bond on Si, backed by three N, with GaN"], "about": "Plane-wave PAW DFT, with waves that fade out about a cutoff of 510 eV and end at 561, the one k-point (¼, ¼, ¼) and 0.01 eV of Gaussian smearing. The meta-GGA r²SCAN and the screened hybrid HSE06 each relaxed all the atoms, at a fixed lattice. The learned potential PET-MAD proposed the forms. Each defect is in its lowest held charge, and a group such as OH is whole unless a note says otherwise. A layer's band edges are calculated apart, in the same functional on a k-mesh, and lined up by the potential at its inner atoms. They are the bulk material's, and lack a thin layer's confinement, though a monolayer's are those of the lone sheet. A crystal's have r²SCAN's shift from spin–orbit coupling, which nothing else has, and a glass's lie in the tails of its bands. Against 10 measured activation energies of H₂'s reaction with dangling bonds and of the H's loss, with zero-point terms, HSE06 was 0.35 eV off on average (16% of their size). That missed our marks, but beat predicting no change between like cases. The others' mean misses were: HISS 0.36 eV (17%), r²SCAN 0.39 eV (18%). At the Si and Ge of a channel, its barriers counted from H₂ in the gas were on average 0.33 eV too low (21%), and its energies to free an H atom 0.48 eV too high (18%). Some of the measured barriers count from H₂ dissolved in the oxide, which could move that first error by 0.1 eV (6%) either way. Those are all in Si, SiGe, SiC or SiO₂, and no other material's, passivant's or step's energy was checked. r²SCAN's anharmonic X–H stretches were on average 2.6% from 12 measured ones, some of them on free surfaces. That failed our check, as it did no better between like cases than predicting no change. Against 10 measured levels of dangling bonds at Si and SiC under SiO₂, HSE06 was 0.58 eV off on average (28% of the gap). That failed our check, as it did no better between like cases than predicting no change. On Si its +1/0 levels were on average 0.31 eV too low (28%), and its 0/−1 levels 0.13 eV too high (12%). On SiC those of a C adatom over a second-layer C, which may not be the measured centre, were 2.01 eV too high (62%). On the hollow site, which was tried afterwards, its +1/0 level was 0.43 eV too low (13%), and its 0/−1 level 0.92 eV too high (28%). Against 46 measured levels of main-group defects in bulk crystals, placed in the middle of such stacks' channels, HSE06 gave a value for 43, and was 0.13 eV off on average (7% of the gap). That missed our marks, but beat predicting no change between like cases. Against 24 measured levels of transition metals placed likewise, HSE06 was 0.18 eV off on average (13% of the gap). That passed our check. Against 9 measured levels in insulators, which are less surely assigned, HSE06 gave a value for 7, and was 0.54 eV off on average (8% of the insulator's calculated gap), mostly too low. That missed our marks, but beat predicting no change between like cases. Against 36 measured valence offsets at insulators, HSE06 was 0.73 eV off on average (36% of their size), mostly too low. That missed our marks, but beat predicting no change between like cases. HSE06's isotropic hyperfine couplings were a median of 22% from 9 measured ones. That missed our marks, but beat predicting no change between like cases. For Si₃N₄ on the polar faces of GaN, the HSE06 barrier for holes from amorphous Si₃N₄ into GaN, at its (0001) face, is 0.10 eV (23%) over the median of 4 laboratories' measurements, which span 1.6 eV. For Si₃N₄ on the polar faces of GaN, the HSE06 barrier for holes from GaN into amorphous Si₃N₄, at its (000-1) face, is 0.51 eV (11% of the latter layer's calculated gap) under the median of 2 laboratories' measurements. At the nitride's K centre (a dangling bond on Si with three N behind it), HSE06 had the neutral's spin on that Si, as measured, at 6 of 6 sites, and the measured negative U at 2 of 6 sites (with no value at 1). The mean of its two levels was 1.22 eV too low (27% of the gap). This is no independent check. "}, {"for": ["25%: a dangling bond on Si, backed by three N, with Al₀.₂₅Ga₀.₇₅N"], "about": "Plane-wave PAW DFT, with waves that fade out about a cutoff of 510 eV and end at 561, the one k-point (¼, ¼, ¼) and 0.01 eV of Gaussian smearing. The meta-GGA r²SCAN and the screened hybrid HSE06 each relaxed all the atoms, at a fixed lattice. The learned potential PET-MAD proposed the forms. Each defect is in its lowest held charge, and a group such as OH is whole unless a note says otherwise. A layer's band edges are calculated apart, in the same functional on a k-mesh, and lined up by the potential at its inner atoms. They are the bulk material's, and lack a thin layer's confinement, though a monolayer's are those of the lone sheet. A crystal's have r²SCAN's shift from spin–orbit coupling, which nothing else has, and a glass's lie in the tails of its bands. Against 10 measured activation energies of H₂'s reaction with dangling bonds and of the H's loss, with zero-point terms, HSE06 was 0.35 eV off on average (16% of their size). That missed our marks, but beat predicting no change between like cases. The others' mean misses were: HISS 0.36 eV (17%), r²SCAN 0.39 eV (18%). At the Si and Ge of a channel, its barriers counted from H₂ in the gas were on average 0.33 eV too low (21%), and its energies to free an H atom 0.48 eV too high (18%). Some of the measured barriers count from H₂ dissolved in the oxide, which could move that first error by 0.1 eV (6%) either way. Those are all in Si, SiGe, SiC or SiO₂, and no other material's, passivant's or step's energy was checked. r²SCAN's anharmonic X–H stretches were on average 2.6% from 12 measured ones, some of them on free surfaces. That failed our check, as it did no better between like cases than predicting no change. Against 10 measured levels of dangling bonds at Si and SiC under SiO₂, HSE06 was 0.58 eV off on average (28% of the gap). That failed our check, as it did no better between like cases than predicting no change. On Si its +1/0 levels were on average 0.31 eV too low (28%), and its 0/−1 levels 0.13 eV too high (12%). On SiC those of a C adatom over a second-layer C, which may not be the measured centre, were 2.01 eV too high (62%). On the hollow site, which was tried afterwards, its +1/0 level was 0.43 eV too low (13%), and its 0/−1 level 0.92 eV too high (28%). Against 46 measured levels of main-group defects in bulk crystals, placed in the middle of such stacks' channels, HSE06 gave a value for 43, and was 0.13 eV off on average (7% of the gap). That missed our marks, but beat predicting no change between like cases. Against 24 measured levels of transition metals placed likewise, HSE06 was 0.18 eV off on average (13% of the gap). That passed our check. Against 9 measured levels in insulators, which are less surely assigned, HSE06 gave a value for 7, and was 0.54 eV off on average (8% of the insulator's calculated gap), mostly too low. That missed our marks, but beat predicting no change between like cases. Against 36 measured valence offsets at insulators, HSE06 was 0.73 eV off on average (36% of their size), mostly too low. That missed our marks, but beat predicting no change between like cases. HSE06's isotropic hyperfine couplings were a median of 22% from 9 measured ones. That missed our marks, but beat predicting no change between like cases. For Si₃N₄ on the polar faces of Al₀.₂₅Ga₀.₇₅N, the HSE06 barrier for holes from Al₀.₂₅Ga₀.₇₅N into amorphous Si₃N₄, at its (0001) face, is 0.83 eV (19% of the latter layer's calculated gap) under one laboratory's measurement. For Si₃N₄ on the polar faces of Al₀.₂₅Ga₀.₇₅N, the HSE06 barrier for electrons from Al₀.₂₅Ga₀.₇₅N into amorphous Si₃N₄, at its (0001) face, is 0.70 eV (94%) over one laboratory's measurement. At the nitride's K centre (a dangling bond on Si with three N behind it), HSE06 had the neutral's spin on that Si, as measured, at 6 of 6 sites, and the measured negative U at 2 of 6 sites (with no value at 1). The mean of its two levels was 1.22 eV too low (27% of the gap). This is no independent check. "}], "members": [{"member": "0%: a dangling bond on Si, backed by three N, with GaN", "note": "In HSE06 these two charges are never the lowest together. With the passivant: In HSE06's charge +1 every held start rebonded, so that the defect left the site at which it was made, or spread into the glass. A level to a charge that stayed includes that rearrangement, which needn't be undone when the carrier returns.", "HSE06": 3.33, "HISS": 3.79, "TASK": 3.17, "r²SCAN": 2.83}, {"member": "25%: a dangling bond on Si, backed by three N, with Al₀.₂₅Ga₀.₇₅N", "note": "With the passivant: In HSE06's charge +1 every held start rebonded, so that the defect left the site at which it was made, or spread into the glass. A level to a charge that stayed includes that rearrangement, which needn't be undone when the carrier returns.", "HSE06": 3.59, "HISS": 4.06, "TASK": 3.43, "r²SCAN": 3.1}], "agreement": {"margin": 0.05, "HISS against HSE06": {"on_each_member's_sign": {"agree": 2, "disagree": 0}, "on_each_pair's_order": {"agree": 1, "disagree": 0}, "mean_difference": 0.465, "mean_absolute_difference_as_percent_of_the_mean_size": 13.4, "mean_absolute_difference_in_changes_between_members_as_percent_of_their_mean_size": 3.8}, "TASK against HSE06": {"on_each_member's_sign": {"agree": 2, "disagree": 0}, "on_each_pair's_order": {"agree": 1, "disagree": 0}, "mean_difference": -0.16, "mean_absolute_difference_as_percent_of_the_mean_size": 4.6, "mean_absolute_difference_in_changes_between_members_as_percent_of_their_mean_size": 0.0}, "r²SCAN against HSE06": {"on_each_member's_sign": {"agree": 2, "disagree": 0}, "on_each_pair's_order": {"agree": 1, "disagree": 0}, "mean_difference": -0.495, "mean_absolute_difference_as_percent_of_the_mean_size": 14.3, "mean_absolute_difference_in_changes_between_members_as_percent_of_their_mean_size": 3.8}}}]}